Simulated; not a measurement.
{"formula": "Sr2Pt3CuSb4", "space_group": "P-4m2", "property": "relaxed structure and formation energy", "method": {"name": "r²SCAN", "program": "our DFT code", "known_error": "On compounds other than oxides and halides in our tests, it missed measured formation enthalpies by 0.06 eV per atom and volumes by 1.6% on average. Its competing phases and elements may have used any of our builds. Put on one zero, their energies agreed within 0.13 meV per atom in nine of ten, but about one magnetic run in fifty ended in another state."}, "notes": ["A learned potential took the relaxation's first steps, and DFT finished it. No distortion of lower symmetry was looked for, except any that an order of spins or orbitals brings, so the crystal may be unstable against one.", "The values with spin–orbit coupling rest on a further run, with no atom moved. All the others leave it out. In our tests on six compounds, our DFT code and VASP differed by 0.01 eV per atom on average in the coupling's effect on the formation energy.", "The hull is built from a list of measured and predicted phases of these elements, in the same method. Most of those were relaxed by a learned potential and then loosely by DFT, which in a few left the potential's cell as it was.", "In our tests the cohesive energies of 22 transition metals missed by 0.4 eV per atom on average, and a compound carries its elements' errors in proportion.", "The states at the Fermi level are averaged over about 0.1 eV.", "A label such as Pt1 counts that element's sites, in the structure's order.", "The formation energy is relative to fcc Sr (ferromagnetic in r²SCAN, unlike the real metal; the moments lower that metal by about 8 meV per Sr atom), fcc Pt, fcc Cu and rhombohedral Sb.", "Our list of phases has no other structure of this formula, so none was compared."], "values": {"formation_energy_eV_per_atom": -0.778, "energy_above_hull_meV_per_atom": 35, "cohesive_energy_eV_per_atom": 4.25, "band_gap_eV": 0.0, "states_at_fermi_level_per_eV_per_atom": 0.36, "unenhanced_sommerfeld_coefficient_mJ_per_K2_per_mol_of_atoms": 0.86, "density_g_per_cm3": 9.38, "volume_Å3_per_atom": 23.22, "magnetic_order": "none", "formation_energy_with_spin_orbit_eV_per_atom": -0.757, "band_gap_with_spin_orbit_eV": 0.0, "states_at_fermi_level_with_spin_orbit_per_eV_per_atom": 0.35, "dimensions_of_bonding": 3, "is_polar": false, "nearest_neighbours_Å": {"Pt–Sb": 2.65, "Cu–Sb": 2.7, "Sr–Pt": 3.47}, "neighbours": {"Sr": "6 Pt (2 at 3.47 and 4 at 3.59 Å), 2 Cu at 3.47 Å and 8 Sb (4 at 3.50 and 4 at 3.64 Å) [1 more Sb at 3.95 Å]", "Pt1": "4 Sb at 2.70 Å, 4 Cu at 3.29 Å and 4 Sr at 3.47 Å", "Pt2": "5 Sb (1 at 2.65 and 4 at 2.69 Å) and 4 Sr at 3.59 Å", "Cu": "4 Sb at 2.70 Å, 4 Pt at 3.29 Å and 4 Sr at 3.47 Å", "Sb1 and Sb2": "4 Pt at 2.69 Å, 4 Sb at 3.29 Å and 4 Sr at 3.64 Å [distorted cuboctahedron]", "Sb3": "3 Pt (1 at 2.65 and 2 at 2.70 Å), 2 Cu at 2.70 Å and 4 Sr at 3.50 Å [1 more Sr at 3.95 Å]"}, "lowest_mixture_of_other_formulas": [{"formula": "SrPtSb", "space_group": "I4_1md", "share_of_atoms": 0.6, "formation_energy_eV_per_atom": -1.09, "structure_is_from": "Alexandria"}, {"formula": "PtSb2", "space_group": "Pa-3", "share_of_atoms": 0.3, "formation_energy_eV_per_atom": -0.53, "structure_is_from": "the Materials Project"}, {"formula": "Cu", "share_of_atoms": 0.1}], "energy_above_that_mixture_meV_per_atom": 35}, "structure": {"cell": {"a": 4.646, "c": 10.754}, "sites": [["Sr", "2g", 0, 0.5, 0.2394], ["Pt", "1a", 0, 0, 0], ["Pt", "2g", 0, 0.5, 0.6259], ["Cu", "1b", 0.5, 0.5, 0], ["Sb", "1c", 0.5, 0.5, 0.5], ["Sb", "1d", 0, 0, 0.5], ["Sb", "2g", 0, 0.5, 0.8725]], "relaxed_in": "r²SCAN", "before_relaxation": {"source": "a calculated one from the Alexandria database", "space_group": "P-4m2", "cell": {"a": 4.692, "c": 10.811}, "sites": [["Sr", "2g", 0, 0.5, 0.2384], ["Pt", "1a", 0, 0, 0], ["Pt", "2g", 0, 0.5, 0.6276], ["Cu", "1b", 0.5, 0.5, 0], ["Sb", "1c", 0.5, 0.5, 0.5], ["Sb", "1d", 0, 0, 0.5], ["Sb", "2g", 0, 0.5, 0.8736]]}}, "notes_on_the_results": {"notes": ["No lower state came from starting with parallel spins."]}, "run_times": {"relaxation_and_ground_state": ["The learned potential PET-MAD, first guess at the structure, which DFT may not use (10 atoms): 10 s on 4 vCPUs (AMD EPYC).", "Our DFT code, r²SCAN single point, 5 runs (10 atoms): from 12 s (144 k-points, light settings) to 27 s (384 k-points) on 4 vCPUs (AMD EPYC), summing to 91 s.", "Our DFT code, r²SCAN relaxation (10 atoms, 192 k-points, 5 steps): 12 s on 16 vCPUs (AMD EPYC).", "Our DFT code, r²SCAN single point with band energies (10 atoms, 196 k-points, bands at 111 k-points): 17 s on 16 vCPUs (AMD EPYC).", "Our DFT code, r²SCAN single point with density of states (10 atoms, 147 k-points, 1,176-point k-mesh for the density of states): 16 s on 16 vCPUs (AMD EPYC).", "Our DFT code, r²SCAN+SOC single point with density of states (10 atoms, 147 k-points, 1,176-point k-mesh for the density of states): 51 s on 16 vCPUs (AMD EPYC).", "Together these used 32 vCPU-minutes."]}}